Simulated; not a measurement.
{"material": "ScCo on O-terminated diamond(001)", "family": "contacts to diamond", "design": {"semiconductor": "diamond", "face": "(001)", "contact": "ScCo", "termination": "O"}, "name": "ScCo on O-terminated diamond(001)", "semiconductor": "diamond", "semiconductor_face": "(001)", "contact": "ScCo", "contact_structure": "relaxed from COD 1523971", "contact_space_group": "Pm-3m", "spin": "none, so any magnetic order is left out", "terminating_element": "O", "segregated_element": null, "method": "Periodic cells of alternating semiconductor and contact, each with two interfaces and its own orientation of the contact, which takes the strain. The learned potential PET-MAD chose each cell's endings and arrangement. Our DFT code then relaxed all but the semiconductor's middle in r²SCAN (PAW, 480 eV). A barrier joins r²SCAN's Fermi level to the bulk's HSE06 band edges through the electrostatic potential in that middle, with spin–orbit coupling in the valence edge. It and the interface energy are means of the cell's two interfaces. The interface energy is against the bulk semiconductor and the strained contact, whose strain energy is the learned potential's, at the chemical potentials given, which are in the middle of any range that is left free, and against the pure element for any added atoms. That with no reservoir has each cell at the potentials that favour it least, of those that the two crystals allow. A relaxation has settled once its forces are under 0.12 eV/Å and the next step promises under 0.03 eV, or once they are under 0.35 eV/Å and two steps have gained under 0.03 eV.", "check_against_measurements": {"summary": "This method failed its comparison with measurements on such contacts. Against published hole barriers of 38 contacts on bare or terminated diamond, it was 0.62 eV off (root mean square), and 0.31 eV too high on average. The difference between two contacts or terminations was 0.66 eV off, which ties with the 0.67 eV of predicting none. Compounds and interface energies are unchecked. That comparison came before terminated faces were made to keep their order, and a rerun of most of those cases was no better. The calculated gap is 5.30 eV, against a measured 5.47 (as quoted by Baumann and Nemanich, Journal of Applied Physics 83, 2072, 1998). So these values are this method's, and aren't known to be a real contact's.", "properties": {}}, "notes": ["with one cell, the barrier is that of the arrangement found, and another search could give a different one", "the interface energy includes the added atoms' binding, against their own gas or crystal, so it can be negative", "every interface is clean and at 0 K; the search lets the outer 3 to 4 Å of each crystal mix, which for a reactive metal can take up most or all of the contact, as that may be only 11 Å thick", "the search is short and can miss the lowest arrangement, and the barriers have no image lowering or band bending", "the k-mesh is shifted to leave out the zone's centre, so states at a band's very edge aren't sampled; a negative barrier means that the Fermi level lies in the band, and its size is rough", "VASP supplied the band edges' small steps from the k-mesh to the true extrema, and the spin–orbit shift", "each face has one terminating atom for each of its outer atoms, and the search favoured arrangements that keep that layer on it under the contact"], "electron_barrier_eV": 3.7, "hole_barrier_eV": 1.6, "hse06_band_gap_eV": 5.3, "interface_energy_J_per_m2": -5.64, "interface_energy_with_no_reservoir_J_per_m2": -5.38, "values_are": "means over the cells", "cells_without_a_result": 0, "barrier_standard_error_eV": 0.52, "barrier_standard_error_is": "from the 0.52 eV by which such a contact's cells usually scatter", "chemical_potentials_against_the_elements_eV": {"C": 0.0, "Sc": -0.32, "Co": -0.32}, "cells": [{"contact_face": "(100)", "contact_strains_percent": [1.5, 1.5], "area_angstrom2": 50.7, "formula": "C160Co20O16Sc25", "electron_barrier_eV": 3.7, "hole_barrier_eV": 1.6, "interface_energy_J_per_m2": -5.64, "k_mesh": [4, 4, 1], "largest_force_eV_per_angstrom": 0.253, "relaxation_settled": true, "thickest_mixed_layer_angstrom": 0.0, "contact_atoms": 45, "contact_atoms_over_3.6_angstrom_from_the_semiconductors": 35, "structure_from_the_learned_potential": {"lattice_angstrom": [[5.035, 5.035, 0.0], [-5.035, 5.035, 0.0], [1.228, 0.023, 34.56]], "species": ["Sc", "Sc", "Sc", "Sc", "Sc", "Co", "Co", "Co", "Co", "Co", "Sc", "Sc", "Sc", "Sc", "Sc", "O", "O", "O", "O", "O", "O", "O", "O", "C", "C", "C", "C", "C", "C", "C", "C", "C", "C", "C", "C", "C", "C", "C", "C", "C", "C", "C", "C", "C", "C", "C", "C", "C", "C", "C", "C", "C", "C", "C", "C", "C", "C", "C", "C", "C", "C", "C", "C", "C", "C", "C", "C", "C", "C", "C", "C", "C", "C", "C", "C", "C", "C", "C", "C", "C", "C", "C", "C", "C", "C", "C", "C", "C", "C", "C", "C", "C", "C", "C", "C", "C", "C", "C", "C", "C", "C", "C", "C", "C", "C", "C", "C", "C", "C", "C", "C", "C", "C", "C", "C", "C", "C", "C", "C", "C", "C", "C", "C", "C", "C", "C", "C", "C", "C", "C", "C", "C", "C", "C", "C", "C", "C", "C", "C", "C", "C", "C", "C", "C", "C", "C", "C", "C", "C", "C", "C", "C", "C", "C", "C", "C", "C", "C", "C", "C", "C", "C", "C", "C", "C", "C", "C", "C", "C", "C", "C", "C", "C", "C", "C", "C", "C", "C", "C", "C", "C", "C", "C", "O", "O", "O", "O", "O", "O", "O", "O", "Sc", "Sc", "Sc", "Sc", "Sc", "Co", "Co", "Co", "Co", "Co", "Sc", "Sc", "Sc", "Sc", "Sc", "Co", "Co", "Co", "Co", "Co", "Sc", "Sc", "Sc", "Sc", "Sc", "Co", "Co", "Co", "Co", "Co"], "cartesian_positions_angstrom": [[-1.253, 8.812, -12.998], [-2.256, 5.779, -12.841], [-0.251, 1.77, -12.839], [0.743, 4.764, -12.803], [1.787, 7.823, -12.799], [-0.258, 6.926, -11.543], [2.784, 5.66, -11.543], [1.865, 2.779, -11.499], [-4.372, 4.778, -11.494], [-1.252, 3.781, -11.382], [3.78, 3.776, -9.796], [-1.44, 6.011, -9.602], [-1.07, 1.541, -9.598], [1.044, 3.892, -9.371], [-3.556, 3.666, -9.366], [-2.454, 7.562, -8.45], [2.571, 5.042, -8.442], [4.98, 5.029, -8.448], [-0.045, 7.552, -8.44], [-2.401, 2.472, -8.346], [-0.11, 5.083, -8.348], [-2.586, 5.02, -8.28], [0.076, 2.54, -8.28], [-0.429, 7.553, -7.092], [2.961, 5.035, -7.094], [-2.08, 7.558, -7.095], [4.61, 5.037, -7.094], [-2.048, 2.519, -7.03], [-0.459, 5.035, -7.033], [-2.099, 5.038, -7.008], [-0.405, 2.528, -7.006], [2.599, 3.78, -6.265], [-0.073, 8.812, -6.267], [-0.089, 6.298, -6.247], [2.6, 6.289, -6.25], [-2.448, 6.307, -6.236], [-0.075, 1.254, -6.234], [-0.084, 3.782, -6.21], [-2.425, 3.781, -6.216], [1.268, 8.813, -5.421], [1.255, 6.294, -5.422], [1.259, 3.78, -5.422], [-3.779, 6.301, -5.412], [3.781, 3.776, -5.283], [3.775, 6.276, -5.267], [-1.264, 6.314, -5.268], [-1.256, 3.782, -5.24], [1.256, 7.559, -4.496], [1.262, 5.032, -4.496], [-3.777, 5.039, -4.493], [1.26, 2.526, -4.49], [-1.259, 7.559, -4.411], [3.777, 5.03, -4.411], [-1.26, 5.049, -4.404], [-1.258, 2.511, -4.408], [0.0, 0.0, -3.561], [0.0, 2.518, -3.561], [-2.518, 2.518, -3.561], [-2.518, 5.036, -3.561], [2.518, 2.518, -3.561], [2.518, 5.036, -3.561], [0.0, 5.036, -3.561], [0.0, 7.553, -3.561], [0.0, 1.259, -2.67], [0.0, 3.777, -2.67], [-2.518, 3.777, -2.67], [-2.518, 6.294, -2.67], [2.518, 3.777, -2.67], [2.518, 6.294, -2.67], [0.0, 6.294, -2.67], [0.0, 8.812, -2.67], [-3.777, 3.777, -1.78], [1.259, 1.259, -1.78], [-1.259, 1.259, -1.78], [-1.259, 3.777, -1.78], [-1.259, 6.294, -1.78], [3.777, 3.777, -1.78], [1.259, 3.777, -1.78], [1.259, 6.294, -1.78], [-3.777, 5.036, -0.89], [1.259, 2.518, -0.89], [-1.259, 2.518, -0.89], [-1.259, 5.036, -0.89], [-1.259, 7.553, -0.89], [3.777, 5.036, -0.89], [1.259, 5.036, -0.89], [1.259, 7.553, -0.89], [-2.518, 2.518, 0.0], [-2.518, 5.036, 0.0], [0.0, 0.0, 0.0], [0.0, 2.518, 0.0], [0.0, 5.036, 0.0], [0.0, 7.553, 0.0], [2.518, 2.518, 0.0], [2.518, 5.036, 0.0], [-2.518, 3.777, 0.89], [-2.518, 6.294, 0.89], [0.0, 1.259, 0.89], [0.0, 3.777, 0.89], [0.0, 6.294, 0.89], [0.0, 8.812, 0.89], [2.518, 3.777, 0.89], [2.518, 6.294, 0.89], [-1.259, 1.259, 1.78], [-1.259, 3.777, 1.78], [-3.777, 3.777, 1.78], [1.259, 1.259, 1.78], [1.259, 3.777, 1.78], [1.259, 6.294, 1.78], [-1.259, 6.294, 1.78], [3.777, 3.777, 1.78], [-1.259, 2.518, 2.67], [-1.259, 5.036, 2.67], [-3.777, 5.036, 2.67], [1.259, 2.518, 2.67], [1.259, 5.036, 2.67], [1.259, 7.553, 2.67], [-1.259, 7.553, 2.67], [3.777, 5.036, 2.67], [0.0, 0.0, 3.561], [0.0, 2.518, 3.561], [-2.518, 2.518, 3.561], [-2.518, 5.036, 3.561], [2.518, 2.518, 3.561], [2.518, 5.036, 3.561], [0.0, 5.036, 3.561], [0.0, 7.553, 3.561], [-0.003, 3.778, 4.444], [0.003, 8.814, 4.443], [0.001, 1.257, 4.444], [-0.003, 6.294, 4.444], [2.519, 3.779, 4.454], [-2.517, 3.775, 4.454], [2.52, 6.294, 4.455], [-2.518, 6.295, 4.454], [-1.243, 8.81, 5.335], [1.245, 3.781, 5.336], [-1.247, 3.771, 5.344], [-1.243, 1.255, 5.338], [1.244, 6.296, 5.335], [1.246, 1.26, 5.342], [-1.248, 6.294, 5.34], [1.247, 8.801, 5.341], [-1.245, 7.554, 6.226], [-1.243, 2.511, 6.229], [1.236, 2.524, 6.228], [-3.796, 5.03, 6.224], [-1.246, 5.035, 6.23], [1.249, 7.546, 6.237], [3.79, 5.033, 6.224], [1.248, 5.039, 6.225], [2.523, 7.555, 7.071], [-2.525, 5.035, 7.062], [2.515, 2.514, 7.066], [2.518, 5.039, 7.063], [-0.007, 2.52, 7.174], [-5.037, 5.032, 7.164], [0.007, 5.038, 7.161], [-0.007, 7.55, 7.168], [-2.524, 3.778, 7.922], [2.523, 3.781, 7.918], [2.513, 6.296, 7.923], [-2.519, 6.289, 7.927], [-0.002, 3.783, 8.091], [-0.002, 8.811, 8.089], [-0.003, 6.29, 8.092], [-0.007, 1.255, 8.09], [1.351, 3.779, 8.897], [-1.354, 3.78, 8.896], [3.685, 6.288, 8.907], [3.697, 3.785, 8.908], [1.34, 6.301, 8.906], [-3.701, 3.769, 8.905], [-3.697, 6.304, 8.904], [-1.345, 6.288, 8.91], [-1.665, 2.51, 9.695], [-3.394, 5.044, 9.698], [1.664, 5.048, 9.698], [-1.652, 7.548, 9.702], [1.747, 2.535, 9.741], [-1.758, 5.019, 9.741], [1.724, 7.555, 9.756], [3.311, 5.036, 9.759], [-1.113, 2.465, 10.943], [1.111, 5.08, 10.947], [-3.917, 5.074, 10.978], [-1.128, 7.506, 10.983], [1.459, 2.623, 11.075], [-1.478, 4.93, 11.077], [1.399, 7.578, 11.127], [3.634, 5.004, 11.132], [0.003, 8.806, 12.081], [0.222, 1.559, 12.128], [-0.228, 5.98, 12.132], [2.136, 4.089, 12.368], [-2.136, 3.448, 12.376], [-0.017, 3.792, 14.031], [3.962, 5.762, 14.144], [1.02, 6.877, 14.144], [-3.144, 4.833, 14.156], [-1.933, 7.778, 14.168], [0.965, 1.786, 15.482], [-1.011, 5.8, 15.483], [1.992, 4.789, 15.534], [-0.022, 8.835, 15.514], [-2.038, 2.802, 15.543], [3.994, 5.821, 17.096], [-2.054, 7.814, 17.082], [-3.033, 4.812, 17.086], [0.991, 6.802, 17.095], [-0.024, 3.794, 17.083], [1.986, 4.802, 18.628], [0.982, 1.782, 18.6], [-0.026, 8.828, 18.561], [-1.035, 5.806, 18.6], [-2.039, 2.787, 18.632], [3.994, 5.836, 20.116], [-2.061, 7.812, 20.105], [-3.026, 4.816, 20.105], [0.99, 6.793, 20.116], [-0.026, 3.795, 20.134]]}, "structure_relaxed_in_r2scan": {"lattice_angstrom": [[5.035, 5.035, 0.0], [-5.035, 5.035, 0.0], [1.251, 0.014, 34.419]], "species": ["Sc", "Sc", "Sc", "Sc", "Sc", "Co", "Co", "Co", "Co", "Co", "Sc", "Sc", "Sc", "Sc", "Sc", "O", "O", "O", "O", "O", "O", "O", "O", "C", "C", "C", "C", "C", "C", "C", "C", "C", "C", "C", "C", "C", "C", "C", "C", "C", "C", "C", "C", "C", "C", "C", "C", "C", "C", "C", "C", "C", "C", "C", "C", "C", "C", "C", "C", "C", "C", "C", "C", "C", "C", "C", "C", "C", "C", "C", "C", "C", "C", "C", "C", "C", "C", "C", "C", "C", "C", "C", "C", "C", "C", "C", "C", "C", "C", "C", "C", "C", "C", "C", "C", "C", "C", "C", "C", "C", "C", "C", "C", "C", "C", "C", "C", "C", "C", "C", "C", "C", "C", "C", "C", "C", "C", "C", "C", "C", "C", "C", "C", "C", "C", "C", "C", "C", "C", "C", "C", "C", "C", "C", "C", "C", "C", "C", "C", "C", "C", "C", "C", "C", "C", "C", "C", "C", "C", "C", "C", "C", "C", "C", "C", "C", "C", "C", "C", "C", "C", "C", "C", "C", "C", "C", "C", "C", "C", "C", "C", "C", "C", "C", "C", "C", "C", "C", "C", "C", "C", "C", "C", "O", "O", "O", "O", "O", "O", "O", "O", "Sc", "Sc", "Sc", "Sc", "Sc", "Co", "Co", "Co", "Co", "Co", "Sc", "Sc", "Sc", "Sc", "Sc", "Co", "Co", "Co", "Co", "Co", "Sc", "Sc", "Sc", "Sc", "Sc", "Co", "Co", "Co", "Co", "Co"], "cartesian_positions_angstrom": [[-1.259, 8.807, -12.915], [-2.239, 5.781, -12.816], [-0.279, 1.764, -12.815], [0.736, 4.727, -12.76], [1.781, 7.853, -12.758], [-0.154, 6.895, -11.527], [2.671, 5.684, -11.529], [1.812, 2.681, -11.479], [-4.33, 4.865, -11.478], [-1.26, 3.773, -11.397], [3.773, 3.773, -9.783], [-1.46, 5.972, -9.648], [-1.066, 1.574, -9.647], [1.038, 3.884, -9.353], [-3.563, 3.664, -9.351], [-2.456, 7.553, -8.456], [2.559, 5.03, -8.444], [4.965, 5.028, -8.455], [-0.05, 7.555, -8.44], [-2.407, 2.464, -8.347], [-0.117, 5.082, -8.347], [-2.582, 5.009, -8.278], [0.06, 2.536, -8.281], [-0.436, 7.551, -7.094], [2.95, 5.032, -7.1], [-2.083, 7.55, -7.101], [4.596, 5.037, -7.099], [-2.05, 2.511, -7.031], [-0.47, 5.039, -7.029], [-2.104, 5.018, -7.001], [-0.418, 2.526, -7.006], [2.592, 3.774, -6.268], [-0.08, 8.812, -6.268], [-0.087, 6.299, -6.241], [2.6, 6.285, -6.248], [-2.449, 6.297, -6.239], [-0.074, 1.252, -6.239], [-0.077, 3.78, -6.214], [-2.44, 3.763, -6.206], [1.253, 8.808, -5.424], [1.259, 6.289, -5.432], [1.259, 3.776, -5.421], [-3.78, 6.292, -5.423], [3.774, 3.776, -5.279], [3.777, 6.278, -5.263], [-1.267, 6.311, -5.26], [-1.255, 3.773, -5.242], [1.256, 7.55, -4.5], [1.262, 5.032, -4.497], [-3.777, 5.033, -4.496], [1.26, 2.514, -4.494], [-1.258, 7.558, -4.412], [3.776, 5.031, -4.413], [-1.26, 5.039, -4.407], [-1.259, 2.51, -4.405], [0.0, 0.0, -3.561], [0.0, 2.518, -3.561], [-2.518, 2.518, -3.561], [-2.518, 5.036, -3.561], [2.518, 2.518, -3.561], [2.518, 5.036, -3.561], [0.0, 5.036, -3.561], [0.0, 7.553, -3.561], [0.0, 1.259, -2.67], [0.0, 3.777, -2.67], [-2.518, 3.777, -2.67], [-2.518, 6.294, -2.67], [2.518, 3.777, -2.67], [2.518, 6.294, -2.67], [0.0, 6.294, -2.67], [0.0, 8.812, -2.67], [-3.777, 3.777, -1.78], [1.259, 1.259, -1.78], [-1.259, 1.259, -1.78], [-1.259, 3.777, -1.78], [-1.259, 6.294, -1.78], [3.777, 3.777, -1.78], [1.259, 3.777, -1.78], [1.259, 6.294, -1.78], [-3.777, 5.036, -0.89], [1.259, 2.518, -0.89], [-1.259, 2.518, -0.89], [-1.259, 5.036, -0.89], [-1.259, 7.553, -0.89], [3.777, 5.036, -0.89], [1.259, 5.036, -0.89], [1.259, 7.553, -0.89], [-2.518, 2.518, 0.0], [-2.518, 5.036, 0.0], [0.0, 0.0, 0.0], [0.0, 2.518, 0.0], [0.0, 5.036, 0.0], [0.0, 7.553, 0.0], [2.518, 2.518, 0.0], [2.518, 5.036, 0.0], [-2.518, 3.777, 0.89], [-2.518, 6.294, 0.89], [0.0, 1.259, 0.89], [0.0, 3.777, 0.89], [0.0, 6.294, 0.89], [0.0, 8.812, 0.89], [2.518, 3.777, 0.89], [2.518, 6.294, 0.89], [-1.259, 1.259, 1.78], [-1.259, 3.777, 1.78], [-3.777, 3.777, 1.78], [1.259, 1.259, 1.78], [1.259, 3.777, 1.78], [1.259, 6.294, 1.78], [-1.259, 6.294, 1.78], [3.777, 3.777, 1.78], [-1.259, 2.518, 2.67], [-1.259, 5.036, 2.67], [-3.777, 5.036, 2.67], [1.259, 2.518, 2.67], [1.259, 5.036, 2.67], [1.259, 7.553, 2.67], [-1.259, 7.553, 2.67], [3.777, 5.036, 2.67], [0.0, 0.0, 3.561], [0.0, 2.518, 3.561], [-2.518, 2.518, 3.561], [-2.518, 5.036, 3.561], [2.518, 2.518, 3.561], [2.518, 5.036, 3.561], [0.0, 5.036, 3.561], [0.0, 7.553, 3.561], [0.001, 3.777, 4.444], [-0.001, 8.813, 4.446], [-0.001, 1.258, 4.446], [0.0, 6.294, 4.445], [2.519, 3.778, 4.458], [-2.519, 3.776, 4.452], [2.517, 6.295, 4.455], [-2.517, 6.294, 4.455], [-1.244, 8.809, 5.343], [1.244, 3.773, 5.34], [-1.246, 3.782, 5.337], [-1.246, 1.26, 5.34], [1.244, 6.29, 5.339], [1.246, 1.262, 5.339], [-1.245, 6.297, 5.339], [1.246, 8.812, 5.338], [-1.244, 7.552, 6.23], [-1.245, 2.522, 6.225], [1.248, 2.518, 6.232], [-3.794, 5.037, 6.225], [-1.251, 5.04, 6.231], [1.242, 7.55, 6.225], [3.793, 5.037, 6.227], [1.246, 5.032, 6.225], [2.516, 7.552, 7.064], [-2.526, 5.035, 7.071], [2.522, 2.517, 7.068], [2.518, 5.032, 7.065], [-0.002, 2.519, 7.168], [-5.032, 5.033, 7.172], [0.002, 5.036, 7.166], [-0.003, 7.547, 7.169], [-2.519, 3.773, 7.92], [2.521, 3.777, 7.92], [2.516, 6.292, 7.921], [-2.516, 6.296, 7.922], [0.001, 3.778, 8.093], [0.003, 8.807, 8.094], [-0.002, 6.288, 8.095], [0.007, 1.262, 8.092], [1.346, 3.777, 8.899], [-1.343, 3.766, 8.899], [3.701, 6.282, 8.899], [3.702, 3.774, 8.904], [1.336, 6.304, 8.905], [-3.699, 3.771, 8.906], [-3.692, 6.305, 8.907], [-1.339, 6.278, 8.908], [-1.666, 2.496, 9.7], [-3.381, 5.046, 9.701], [1.668, 5.05, 9.697], [-1.653, 7.537, 9.702], [1.749, 2.536, 9.742], [-1.747, 5.009, 9.739], [1.728, 7.558, 9.754], [3.311, 5.026, 9.751], [-1.138, 2.449, 10.956], [1.14, 5.097, 10.954], [-3.901, 5.085, 10.982], [-1.133, 7.495, 10.982], [1.461, 2.62, 11.071], [-1.46, 4.924, 11.07], [1.395, 7.599, 11.12], [3.644, 4.982, 11.119], [0.002, 8.807, 12.017], [0.219, 1.565, 12.128], [-0.217, 5.978, 12.129], [2.105, 4.091, 12.42], [-2.102, 3.454, 12.423], [-0.004, 3.782, 14.061], [3.814, 5.84, 14.129], [1.207, 6.77, 14.127], [-3.068, 4.974, 14.137], [-1.974, 7.623, 14.139], [0.933, 1.769, 15.453], [-0.944, 5.798, 15.455], [2.014, 4.739, 15.537], [-0.006, 8.821, 15.36], [-2.028, 2.829, 15.54], [4.018, 5.794, 17.034], [-2.016, 7.803, 17.017], [-3.034, 4.803, 17.018], [1.002, 6.812, 17.035], [-0.007, 3.785, 17.049], [2.009, 4.798, 18.572], [1.006, 1.771, 18.529], [-0.008, 8.821, 18.47], [-1.022, 5.8, 18.53], [-2.025, 2.774, 18.574], [4.02, 5.808, 20.027], [-2.027, 7.806, 20.014], [-3.025, 4.801, 20.014], [0.999, 6.799, 20.027], [-0.008, 3.786, 20.04]]}}], "notes_on_the_results": {"notes": ["the search could add or remove atoms at the chemical potentials given, as if from a reservoir, and the interface energy includes what that gained; had the two crystals been their only source, with pure elements left over, the same cells would give −5.38 J/m², or less if those elements reacted in turn"]}, "run_times": ["structure search with the learned potential PET-MAD (221 atoms): 1,840 s on 16 vCPUs (AMD EPYC).", "r²SCAN relaxation in our DFT code (221 atoms): 485 s on 16 vCPUs (Intel Xeon).", "r²SCAN single point in our DFT code (221 atoms): 1,383 s on 16 vCPUs (Intel Xeon)."]}